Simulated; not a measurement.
{"formula": "Y4Ga3Si", "space_group": "Pmm2", "property": "orbital make-up of the electronic states", "method": {"name": "r²SCAN, with Löwdin's projections of the states", "program": "our DFT code", "known_error": "In our tests on 61 crystals, our DFT code and VASP agreed within 0.05 eV on a centre and 1 point on a share nine times in ten, but another choice of orbitals often changes a share by 10 to 60% of itself, and typically moves a centre by 0.1 eV, or by 0.3 for an early metal's d and 0.7 for a metal's p."}, "notes": ["Our DFT code projects the states on free atoms' orbitals, made orthogonal by Löwdin's method, and our own script averages over energy, so counts and shares are approximate.", "A shell's centre is the mean energy of the middle 80% of its filled states, over all its element's atoms, and its marks are the means around their 10% and 90% points. Its count includes its share of the bonds, so a formally empty shell has one too.", "Energies are from the Fermi level, and states are counted down to −17 eV. A shell may have gaps between its marks, so its centre is a mean and needn't be a level. Weight in a distant band can pull a mark far out, and the centre too.", "Densities of states are of both spins, and are converged to about 5%, except beside narrow peaks and in dips. Those at the Fermi level are averaged over about 0.1 eV, so beside a steep edge they take in its tail.", "The rest of the states lies in shells that aren't named, such as most elements' outer s, or in no orbital, as between the atoms. Most metals' empty p shells aren't projected on, so their neighbours' counts and shares take in part of that weight.", "The d shell of Y is wide enough to take in part of the neighbours' states, so its weight in the filled states and at the Fermi level can be too high."], "caution": "The crystal's structure or ground state is in some doubt; see the notes after the results.", "values": {"filled_shells": {"Y 4d": {"electrons_per_atom": 2.0, "centre_eV": -1.71, "lower_mark_eV": -5.9, "upper_mark_eV": -0.2}, "Ga 4s": {"electrons_per_atom": 1.1, "centre_eV": -6.3, "lower_mark_eV": -8.7, "upper_mark_eV": -3.1}, "Ga 4p": {"electrons_per_atom": 2.4, "centre_eV": -2.0, "lower_mark_eV": -5.9, "upper_mark_eV": -0.6}, "Si 3p": {"electrons_per_atom": 3.0, "centre_eV": -2.55, "lower_mark_eV": -5.5, "upper_mark_eV": -1.2}}, "states_at_the_fermi_level_per_eV_per_atom": 0.49, "mean_states_per_eV_per_atom_in_ranges_from_the_fermi_level": {"−1.5 to 0 eV": 0.73, "−0.3 to 0 eV": 0.55, "0 to 0.3 eV": 0.53, "0 to 1.5 eV": 0.52}, "shares_at_the_fermi_level_percent": {"Y 4d": 73, "Ga 4p": 18, "Si 3p": 3, "Ga 4s": 1, "the rest": 5}, "states_at_the_fermi_level_per_eV_per_atom_of_its_element": {"Y 4d": 0.72, "Ga 4s": 0.008, "Ga 4p": 0.24, "Si 3p": 0.12}}, "structure": {"cell": {"a": 4.006, "b": 4.317, "c": 10.792}, "sites": [["Y", "1a", 0, 0, 0], ["Y", "1b", 0, 0.5, 0.5004], ["Y", "1c", 0.5, 0, 0.2781], ["Y", "1d", 0.5, 0.5, 0.782], ["Ga", "1a", 0, 0, 0.7156], ["Ga", "1b", 0, 0.5, 0.2125], ["Ga", "1c", 0.5, 0, 0.5656], ["Si", "1d", 0.5, 0.5, 0.0667]], "relaxed_in": "r²SCAN", "starting_structure": "a calculated one from the Alexandria database"}, "ground_state": {"method": "r²SCAN", "program": "our DFT code", "energy_above_hull_meV_per_atom": 2, "magnetic_order": "ferromagnetic", "kind_of_order_is_decided_in_this_method": false}, "notes_on_the_results": {"notes": ["Within 1.5 eV of the Fermi level the density of states, per eV and atom and averaged over about 0.1 eV, is highest (1.03) at −0.90 eV. It stays above half of that from −1.98 to −0.03 eV, which reaches beyond those 1.5 eV. Within 1.5 eV of the Fermi level it is lowest (0.42) at the upper end of that range.", "The remaining notes are on the crystal's structure and ground state.", "The magnetic order is undecided, since the lowest states are too close to rank with confidence. DFT often gives a metal weak moments that the real one lacks, so this one's may not be real."]}, "run_times": {"this_property": ["Our DFT code, r²SCAN single point with density of states (8 atoms, 288 k-points, 1,440-point k-mesh for the density of states, spin-polarised): 54 s on 16 vCPUs (AMD EPYC)."]}}